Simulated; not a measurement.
{"formula": "AgPtPS2", "space_group": "Cmc2_1", "property": "large polarons", "method": {"name": "r²SCAN, by Fröhlich's model and Feynman's solution of it, from the band masses, the Born charges and the vibrations at Γ", "program": "dft", "known_error": "In our tests on six simple semiconductors and halides, the electrons' coupling lay within 20% of the value that follows from measurements in five (listed by Devreese, arXiv:cond-mat/0004497) and was half of it in CuCl (whose measured phonon we took from memory), and holes, edges of d or f bands and compounds of Pb, Bi or Po weren't tested."}, "notes": ["Spin–orbit coupling is left out. Where an edge is made of the levels of Pt, other than s levels, it can change that carrier's mass severalfold, and the other values change with the mass.", "Masses are in electron masses, at the polar phonons' energy from each band edge, and α is the Fröhlich coupling. The model leaves out short-range forces, which can trap a carrier whatever its α.", "Here k is in the reciprocal vectors of the cell that is given.", "The remaining notes are on the crystal's structure and ground state.", "r²SCAN puts Cu's and Ag's filled d levels too high, so such a compound's gap is typically 0.6 to 1.1 eV too narrow, and can close."], "caution": "Some of these results are doubtful; see the notes after them.", "structure": {"cell": {"a": 3.687, "b": 17.321, "c": 5.755}, "sites": [["Ag", "4a", 0, 0.0349, 0], ["Pt", "4a", 0, 0.311, 0.0117], ["P", "4a", 0, 0.2682, 0.4057], ["S", "4a", 0, 0.1011, 0.6066], ["S", "4a", 0, 0.3645, 0.6268]], "relaxed_in": "r²SCAN", "starting_structure": "a calculated one, made by putting other elements into a structure from the Materials Project or the Crystallography Open Database and relaxing it with the learned potential PET-OMat"}, "values": {"electron_frohlich_coupling": 0.164, "electron_polaron_binding_meV": 4.2, "electron_polaron_mass_m_e": 0.28, "hole_frohlich_coupling": 0.233, "hole_polaron_binding_meV": 6.1, "hole_polaron_mass_m_e": 0.54, "mean_longitudinal_polar_phonon_meV": 26}, "ground_state": {"method": "r²SCAN", "program": "dft", "energy_above_hull_meV_per_atom": 10, "magnetic_order": "none"}, "notes_on_the_results": {"notes": ["ε∞ is 14.00 and ε₀ is 17.0, and 1/ε∞ − 1/ε₀, as a mean over directions, is 0.0125. The longitudinal polar modes that screen most lie between 6 and 60 meV. One mean stands for them only roughly.", "Electrons, at a point near k = (0, 1, 0.38): the conductivity mass is 0.27, and α uses ⟨√m⟩² = 0.28. Summed over the polar modes, α is 0.16, and with a mean phonon of 26 meV the length √(ħ/2mω) is 22.9 Å. The polaron is bound by 4.2 meV, and its mass is 0.28. Another valley at a point near k = (0.34, 0, 0.38), 0.08 eV further from the gap, is left out.", "Holes, at the zone-boundary point k = (0, 1, 0): the conductivity mass is 0.51, and α uses ⟨√m⟩² = 0.58. Summed over the polar modes, α is 0.23, and with a mean phonon of 26 meV the length √(ħ/2mω) is 15.9 Å. The polaron is bound by 6.1 meV, and its mass is 0.54. With the band's anisotropy, the coupling is taken to add to the polaron's mass as α = 0.27 would in a round band. By direction and band, the masses run from about 0.28 to 1.2 or more, so one mass stands for them only roughly.", "With so narrow a calculated gap, ε∞ and a light band's mass can be far off, and the polarons' values with them."]}, "run_times": {"this_property": ["r²SCAN DFPT Γ-point phonons, permittivity and Born charges with their ground state (10 atoms, 120 k-points, further k-points of its own for the field's response): 75 s on 16 vCPUs (AMD EPYC).", "r²SCAN single point with band energies (10 atoms, 120 k-points, bands at 106 k-points): 13 s on 16 vCPUs (AMD EPYC).", "r²SCAN single point with band energies, 5 runs (10 atoms, 120 k-points): from 10 s (bands at 1 k-point) to 23 s (bands at 20 k-points) on 4 vCPUs (AMD EPYC), summing to 87 s.", "Together these used 29 vCPU-minutes."]}}